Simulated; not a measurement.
{"formula": "Ti2Ir2Au", "space_group": "P4/mbm", "property": "electric field gradients and quadrupole couplings", "method": {"name": "r²SCAN", "program": "dft", "known_error": "These runs use's own PAW data, which differ from the ground state's."}, "notes": ["The gradients are for atoms at rest. Vzz is the tensor's principal value of largest size. A coupling is the size of eQVzz/h, for the isotope's tabulated quadrupole moment Q (Stone, IAEA, INDC(NDS)-0833, 2021).", "Spin–orbit coupling is left out, which can move the gradients at and beside Ir and Au. In our tests it moved some heavy elements' by next to nothing, and Bi's in Bi₂Se₃ by over half."], "caution": "Some of these results are doubtful; see the notes after them.", "structure": {"cell": {"a": 7.356, "c": 2.937}, "sites": [["Ti", "4g", 0.1594, 0.6594, 0], ["Ir", "4h", 0.363, 0.863, 0.5], ["Au", "2b", 0, 0, 0.5]], "relaxed_in": "r²SCAN", "starting_structure": "a calculated one from the Alexandria database"}, "values": {"sites": {"Ti": {"Vzz_1e21_V_per_m2": 4.76, "asymmetry": 0.47, "isotope": "49Ti", "quadrupole_coupling_size_MHz": 28.4, "highest_NQR_line_MHz": 5.96}, "Ir": {"Vzz_1e21_V_per_m2": -3.19, "asymmetry": 0.56, "isotope": "191Ir", "quadrupole_coupling_size_MHz": 63.0, "highest_NQR_line_MHz": 33.1}, "Au": {"Vzz_1e21_V_per_m2": 17.6, "asymmetry": 0.0, "Vzz_axis": "along c (towards a neighbouring Au)", "isotope": "197Au", "quadrupole_coupling_size_MHz": 233, "highest_NQR_line_MHz": 116}}}, "ground_state": {"method": "r²SCAN", "program": "dft", "energy_above_hull_meV_per_atom": 66, "magnetic_order": "none"}, "notes_on_the_results": {"notes": ["By Löwdin's projections in the DFT code, Au's d orbitals hold 9.65 electrons, and dxy + dx²−y² − (dxz + dyz)/2 − dz² is −0.09, with z along the axis of Vzz. These counts move charge from anions to cations, so they compare only between sites with like neighbours, and to about 0.03 electron. A positive imbalance makes Vzz more positive, but uneven p orbitals, which aren't counted, often outweigh it.", "The gradient at Au is less sure than the known error says. Those of linear gold(I) were 11 to 38% too small, and those of square-planar gold(III) up to 1.9 mm/s off, most of all where the measured one is near zero.", "The gradient at Ir is less sure than the known error says.", "At Ti and Ir, a coarser mesh of k-points may change the gradient by up to a quarter, or by 0.04 × 10²¹ V/m² where it is small."]}, "run_times": {"this_property": ["r²SCAN single point with electric field gradients (10 atoms, 2,432 k-points): 57 s on 4 vCPUs (Intel Xeon).", "r²SCAN single point with electric field gradients on a coarser k-mesh as a check (10 atoms, 1,080 k-points): 39 s on 4 vCPUs (Intel Xeon).", "r²SCAN single point (10 atoms, 550 k-points): 53 s on 4 vCPUs (Intel Xeon).", "Together these used 9.9 vCPU-minutes."]}}